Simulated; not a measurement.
{"formula": "Cs2AgAlAs2", "space_group": "Ibam", "property": "spin–orbit splittings at the band edges", "method": {"name": "r²SCAN with spin–orbit coupling", "program": "dft", "known_error": "In our tests on 11 semiconductors with no atom heavier than tellurium, r²SCAN's split-off energies were typically 5% under the measured ones (in Carrier and Wei, arXiv:cond-mat/0403409), while its gaps are usually too narrow, and its spin splittings have had only one test against measurement (Sakano et al., arXiv:1205.3005)."}, "notes": ["The bands, and so the gap, were made self-consistent with spin–orbit coupling, with no atom moved.", "The crystal has an inversion, which with time reversal keeps every level twofold, so no band's spins are split.", "Coordinates of k are in the reciprocal axes of the conventional cell.", "The remaining notes are on the crystal's structure and ground state.", "The gap in r²SCAN+rVV10 is typically 20 to 30% too narrow, by our tests."], "caution": "The crystal's structure or ground state is in some doubt; see the notes after the results.", "values": {"r²SCAN_gap_without_the_coupling_eV": 1.23, "r²SCAN_gap_with_the_coupling_eV": 1.21, "valence_top_at": "zone-boundary point k = (0, 1, 0)", "conduction_bottom_at": "Γ", "valence_spin_splitting_meV": 0, "valence_spin_splitting_coefficient_α_eV_Å": 0, "conduction_spin_splitting_meV": 0, "conduction_spin_splitting_coefficient_α_eV_Å": 0}, "structure": {"cell": {"a": 6.411, "b": 17.03, "c": 6.278}, "sites": [["Cs", "8j", 0.2157, 0.1757, 0], ["Ag", "4a", 0, 0, 0.25], ["Al", "4b", 0.5, 0, 0.25], ["As", "8j", 0.2115, 0.4156, 0]], "relaxed_in": "r²SCAN+rVV10", "starting_structure": "a calculated one from the Alexandria database"}, "ground_state": {"method": "r²SCAN+rVV10", "program": "dft", "energy_above_hull_meV_per_atom": 35, "magnetic_order": "none"}, "notes_on_the_results": {"notes": ["Without the coupling, neither edge is a threefold level that lies clear of the other bands, so no split-off energy is given.", "The remaining notes are on the crystal's structure and ground state.", "The crystal's strongest bonds, judged by their lengths, formed layers before its relaxation, and now form a three-dimensional network."]}, "run_times": {"this_property": ["r²SCAN single point, 2 runs (12 atoms): 11 s (32 k-points) and 18 s (120 k-points) on 4 vCPUs (Intel Xeon).", "r²SCAN single point with band energies (12 atoms, 32 k-points, bands at 60 k-points): 13 s on 16 vCPUs (Intel Xeon).", "r²SCAN single point with band energies (12 atoms, 32 k-points, bands at 16 k-points): 20 s on 4 vCPUs (Intel Xeon).", "r²SCAN+SOC single point with band energies (12 atoms, 32 k-points, with a search for the band edges over many further k-points): 35 s on 16 vCPUs (Intel Xeon).", "Together these used 16 vCPU-minutes."]}}